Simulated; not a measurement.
{"title": "H₂O(g) → OH* + H*, at two top atoms that face each other across a trough (bare Si and bare Si) on otherwise H-covered Si(110)", "sort": "dissociative adsorption", "process": "epitaxy on Si from the vapour, or its doping, pretreatment or contamination", "equation": "H₂O(g) → OH* + H*", "surface": "H-covered Si(110): unreconstructed. Each dangling bond bears H, except at the reacting site. The site is two top atoms that face each other across a trough (Si and Si), which are bare. What it costs to uncover a site isn't counted. In the equation, * marks a group on the surface.", "molecules": ["water"], "series": [{"series": "dissociative adsorption, as the site changes (reaction: H₂O(g) → OH* + H*; crystal: Si; face: (110); cover of the other sites: H)", "what_changes": "the site", "here": "at two top atoms that face each other across a trough (bare Si and bare Si)"}, {"series": "dissociative adsorption, as the reaction changes (crystal: Si; face: (110); cover of the other sites: H; at two top atoms that face each other across a trough (bare Si and bare Si))", "what_changes": "the reaction", "here": "H₂O(g) → OH* + H*"}], "method": {"slab": "The slab has 5 atomic layers, and was built at the bulk's r²SCAN+rVV10 lattice constants. Its lowest layer is held, as is the underside's ending of H. The top's reconstruction and cover were chosen, and weren't tested against others. For this record DFT relaxed all but the 24 held atoms of the slab's 82 (Si₆₀H₂₂), in a periodic cell of 11.53 by 10.87 Å at 90° (1.25 nm²) that is 25 Å high.", "dft": "Plane-wave PAW DFT in our DFT code, with a cutoff of 540 eV (around which the plane waves fade out), a 2×2 mesh of k-points shifted from Γ by 0.5 and 0.5 of a step, Gaussian smearing of 0.02 eV and a dipole correction. Each gas is one molecule in a box, at the same cutoff. Structures were converged on r²SCAN+rVV10's own forces, to 0.03 eV/Å unless a doubt says otherwise, by our optimiser, in which a learned potential only chooses the next point. Each energy is then a single point with a search for lower electronic states, magnetic ones included. The values in HSE06-D3(BJ), rev-vdW-DF2 and RPBE are such single points on r²SCAN+rVV10's structures, and not those methods' own minima or saddles. RPBE has no dispersion term, so can put a state that dispersion binds, as it does a large adsorbed molecule, far too high.", "search": "Paths were searched with the potential PET-MAD (PET-MAD-S 1.6, learned from r²SCAN without spin), with D3(BJ) added. From 2 choices of reacting atoms it relaxed 80 poses with the bonds half made, tried to climb from 6 of them to saddles, and drove the bonds from 10 other starts, and found 10 paths, repeats included. One of the lowest paths was then tried in DFT. A lower path, or another reaction altogether, may exist. Any barrier between the gas and the path's start wasn't searched for in DFT.", "zero_point_terms": "They are harmonic, from the vibrations of 15 atoms at and around the reacting bonds, with all the others held. Each is for r²SCAN+rVV10's own states, and needn't suit a method whose value is between others."}, "known_errors": ["This sort of step missed our check against measurements. Against 3 measured activation energies of hydrides' and HCl's sticking on Si(001) and Ge(001), with zero-point terms added and the lowest of our mechanisms for each, r²SCAN+rVV10 was off by 0.33 eV on average (98% of their mean size), and too low in each. On the same structures the error was 0.26 eV (77%) in HSE06-D3(BJ), 0.21 eV (62%) in rev-vdW-DF2, 0.19 eV (57%) in RPBE. An apparent activation energy of sticking is only a rough measure of the saddle's energy from the gas.", "In 94 random steps of this kind, a second search with two to four times the tries found a path more than 0.1 eV lower, or one with no barrier, in 6, where barriers averaged 1.0 eV. Six slower ones hadn't ended, and neither search can find a mechanism that wasn't among its routes.", "On our structures, mostly of non-metals, VASP's single points repeated 133 of r²SCAN+rVV10's barriers to 0.008 eV on average (1% of their mean size), and 159 reaction energies to 0.012 eV (1%). A finer k-mesh moved such values by under 0.01 eV on average (under 1%), and by 0.17 eV at most.", "Energies are electronic ones, extrapolated to no smearing, with no zero-point, thermal or entropy terms and no spin–orbit coupling. They hold for this slab and coverage, and the slab's size wasn't varied for this case."], "reacting_bonds": {"site_and_mechanism": "OH goes to a surface Si atom and H to the other", "bonds_to_form": ["O83–Si8", "H84–Si5"], "bonds_to_break": ["O83–H84"]}, "outcome": "No barrier was found along this path. DFT followed it downhill to the reacted state. It starts 0.18 eV below the reactants apart, with the gas's nearest atom 2.7 Å from one of the surface's. That took a rough scan of the bonds' lengths out of a shallow minimum, which rose by no more than 0.02 eV.", "values": [{"quantity": "barrier from the path's start to its end", "definition": "No saddle was found, in r²SCAN+rVV10. The other methods didn't test that.", "eV": {"r²SCAN+rVV10": 0.0}}, {"quantity": "adsorption energy", "definition": "The energy of the path's start less that of the reactants apart. It's negative where the gas binds, before it reacts. Only places near the reacting sites were searched.", "eV": {"r²SCAN+rVV10": -0.18, "HSE06-D3(BJ)": -0.18, "rev-vdW-DF2": -0.2, "RPBE": 0.02}, "agreement": "The slab's 3 methods with dispersion agree on the sign, and span 0.02 eV, or 11% of r²SCAN+rVV10's value.", "zero_point_term_to_add_eV": {"r²SCAN+rVV10": 0.03}}, {"quantity": "reaction energy", "definition": "The energy of the path's end less that of the reactants apart. It's negative where the step releases energy. The product is the minimum in which this path ends, and may not be the lowest.", "eV": {"r²SCAN+rVV10": -2.87, "HSE06-D3(BJ)": -2.76, "rev-vdW-DF2": -2.8, "RPBE": -2.39}, "agreement": "The slab's 3 methods with dispersion agree on the sign, and span 0.11 eV, or 4% of r²SCAN+rVV10's value. RPBE, without dispersion, has the same sign as r²SCAN+rVV10.", "zero_point_term_to_add_eV": {"r²SCAN+rVV10": 0.01}}], "states": {"about": "All of these are r²SCAN+rVV10's, unless a key names another method. An atom's number is its place in the cell, and a bonded neighbour is any atom within about 1.3 times the sum of the covalent radii, which at a saddle can be a mere contact. Energies count from the surface before the step, with any arriving gas far away. Stiff vibrations are the harmonic ones above 1300 cm⁻¹, of the atoms around the reacting bonds alone. Bader's charges are left out where their basins were doubtful, and on a slab with covalent bonds between like atoms, where their signs can mislead. Löwdin's are on another scale, and are too positive by the electrons that their orbitals miss, as their mean shows. Atoms' moments are Hirshfeld's. A slab's gap and edges are those of the whole thin slab at its k-points, surface states and underside included, so they aren't the material's own. Those points omit Γ, so they can overstate even the slab's gap, and serve only to compare states. Where a molecule has no bound empty level, its LUMO is a state of its box. The dipole is the whole cell's, and is positive where its positive end is on top.", "in_order": [{"state": "the surface before the step", "is": "a minimum", "stiff_vibrations_per_cm": [2148, 2149, 2152, 2157], "bonded_neighbours_Å": {"Si5": "Si2 2.33, Si17 2.33, Si3 2.33", "Si8": "Si11 2.33, Si20 2.33, Si10 2.33"}, "loewdin_charges_e": {"Si5": 0.02, "Si8": 0.02, "mean of all atoms": 0.04}, "moments_muB": {"cell": 0.0, "Si8": 0.57, "Si5": -0.57}, "gap_eV": {"r²SCAN+rVV10": 1.21, "HSE06-D3(BJ)": 1.55}, "band_edges_from_the_vacuum_eV": {"r²SCAN+rVV10": {"highest_filled": -5.09, "lowest_empty": -3.88}, "HSE06-D3(BJ)": {"highest_filled": -5.27, "lowest_empty": -3.73}}, "dipole_e_Å": -0.02}, {"state": "the arriving gas", "is": "a molecule of H₂O", "lengths_Å": {"O83–H84": 0.96}, "stiff_vibrations_per_cm": [1642, 3812, 3915], "bonded_neighbours_Å": {"O83": "H84 0.96, H85 0.96", "H84": "O83 0.96"}, "loewdin_charges_e": {"O83": -0.73, "H84": 0.43, "mean of all atoms": 0.04}, "homo_lumo_gap_eV": {"r²SCAN+rVV10": 7.22, "HSE06-D3(BJ)": 7.97}}, {"state": "the path's start", "is": "a minimum", "energy_eV": -0.18, "lengths_Å": {"O83–Si8": 3.16, "H84–Si5": 2.72, "O83–H84": 0.97}, "stiff_vibrations_per_cm": [1617, 2147, 2149, 2152, 2157, 3651, 3844], "bonded_neighbours_Å": {"Si5": "Si2 2.33, Si17 2.33, Si3 2.33", "Si8": "Si11 2.32, Si20 2.33, Si10 2.33", "O83": "H85 0.96, H84 0.97", "H84": "O83 0.97"}, "loewdin_charges_e": {"Si5": -0.02, "Si8": 0.07, "O83": -0.71, "H84": 0.38, "mean of all atoms": 0.04}, "moments_muB": {"cell": 0.0, "Si8": 0.53, "Si5": -0.51}, "gap_eV": {"r²SCAN+rVV10": 0.86, "HSE06-D3(BJ)": 1.17}, "dipole_e_Å": -0.01}, {"state": "the path's end", "is": "a minimum", "energy_eV": -2.87, "lengths_Å": {"O83–Si8": 1.67, "H84–Si5": 1.49, "O83–H84": 2.9}, "stiff_vibrations_per_cm": [2132, 2136, 2145, 2148, 2165, 3845], "bonded_neighbours_Å": {"Si5": "H84 1.49, Si3 2.34, Si2 2.34, Si17 2.35", "Si8": "O83 1.67, Si20 2.35, Si11 2.35, Si10 2.35", "O83": "H85 0.96, Si8 1.67", "H84": "Si5 1.49"}, "loewdin_charges_e": {"Si5": 0.15, "Si8": 0.62, "O83": -0.75, "H84": -0.04, "mean of all atoms": 0.04}, "gap_eV": {"r²SCAN+rVV10": 2.07, "HSE06-D3(BJ)": 2.51}, "dipole_e_Å": 0.15}]}, "structures": {"about": "Positions in Å of the reacting groups and the atoms that hold them, with the vacuum along +z. The slab is periodic in its plane, so two bonded atoms may be printed a cell apart. The minima and saddles are r²SCAN+rVV10's.", "the path's start": "Si2 3.84 1.37 14.89; Si3 7.69 1.37 14.89; Si5 5.76 2.68 14.81; Si8 3.84 6.82 14.83; Si10 1.92 8.13 14.89; Si11 5.76 8.13 14.90; Si17 5.77 4.09 12.96; Si20 3.84 5.43 12.97; O83 4.93 5.21 17.33; H84 5.27 4.54 16.73; H85 5.70 5.47 17.85", "the path's end": "Si2 3.84 1.37 14.89; Si3 7.69 1.36 14.87; Si5 5.77 2.71 14.89; Si8 3.85 6.79 14.88; Si10 1.93 8.15 14.87; Si11 5.76 8.15 14.87; Si17 5.77 4.07 12.98; Si20 3.84 5.43 12.96; O83 3.85 5.72 16.16; H84 5.79 3.57 16.11; H85 3.97 6.09 17.04"}, "run_times": ["relaxations with the learned potential PET-MAD and D3(BJ) (82 atoms): 25 s on 8 vCPUs (AMD EPYC).", "r²SCAN+rVV10 relaxation in our DFT code, with the learned potential PET-MAD choosing the steps, 5 runs (82 atoms): 34 to 132 s each on 16 vCPUs (AMD EPYC).", "r²SCAN+rVV10 single point in our DFT code, with a search for lower electronic states, 7 runs (82 to 85 atoms): 125 to 184 s each on 16 vCPUs (AMD EPYC).", "search for the step's paths with the learned potential PET-MAD and D3(BJ) (85 atoms): 819 s on 16 vCPUs (AMD EPYC).", "r²SCAN+rVV10 relaxation of a molecule in our DFT code, with the learned potential PET-MAD choosing the steps (3 atoms): 17 s on 8 vCPUs (AMD EPYC).", "r²SCAN+rVV10 single point of a molecule in our DFT code, with a search for lower electronic states (3 atoms): 13 s on 8 vCPUs (AMD EPYC).", "r²SCAN+rVV10 search for saddles and their ends in our DFT code, with the learned potential PET-MAD choosing the steps (85 atoms): 1,000 s on 16 vCPUs (AMD EPYC).", "rev-vdW-DF2 single point of a molecule in our DFT code, with a search for lower electronic states (3 atoms): 9 s on 8 vCPUs (AMD EPYC).", "RPBE single point of a molecule in our DFT code, with a search for lower electronic states (3 atoms): 5 s on 8 vCPUs (AMD EPYC).", "HSE06-D3(BJ) single point of a molecule in our DFT code, with a search for lower electronic states (3 atoms): 10 s on 8 vCPUs (AMD EPYC).", "rev-vdW-DF2 single point in our DFT code, with a search for lower electronic states (82 atoms): 84 s on 16 vCPUs (AMD EPYC).", "RPBE single point in our DFT code, with a search for lower electronic states (82 atoms): 79 s on 16 vCPUs (AMD EPYC).", "HSE06-D3(BJ) single point in our DFT code, with a search for lower electronic states (82 atoms): 13 s on one H200.", "rev-vdW-DF2 single points on 2 structures in our DFT code, with a search for lower electronic states (85 atoms): 212 s on 16 vCPUs (AMD EPYC).", "RPBE single points on 2 structures in our DFT code, with a search for lower electronic states (85 atoms): 82 s on 16 vCPUs (AMD EPYC).", "HSE06-D3(BJ) single points on 2 structures in our DFT code, with a search for lower electronic states (85 atoms): 34 s on one H200.", "r²SCAN+rVV10 force constants by finite differences in our DFT code, 3 runs (82 to 85 atoms): 666 to 2,474 s each on 16 vCPUs (AMD EPYC).", "r²SCAN+rVV10 force constants by finite differences in our DFT code (3 atoms): 33 s on 8 vCPUs (AMD EPYC)."]}